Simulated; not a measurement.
{"step": "Ta(NH)I2* → TaNI2* + H*", "face": "ε-TaN(10-11)", "about": "Part of a network of reactions for the thermal atomic layer deposition of TaN on itself. The slab was cut from the crystal at rev-vdW-DF2's lattice (a = 5.210, c = 2.913 Å), and is 9.2 Å thick, with its lowest 58% of atoms held and N outermost. In rev-vdW-DF2 it had the lowest surface energy of 12 endings with the film's own formula, of 4 low-index faces that aren't polar, each in its smallest cell. In rev-vdW-DF2's tests of this slab with Cl, CO and an adatom, a finer k-mesh than the energies' moved an energy of adsorption by up to 0.02 eV (0.7%), a wider cell (where the site was the same) by 0.006 eV (0.3%), and more held layers by 0.03 eV (1.1%), where the percentages are of those energies' mean size. Vibrations are taken on a rigid slab, so by the reduced mass the stretch of a bond to one of its N, other than H's, can be a quarter or more too low. The film is taken to be this form of the crystal, though it may grow in another, or be amorphous.", "method": "Plane-wave PAW DFT in our DFT code. rev-vdW-DF2 made the structures and vibrations, from starts that learned potentials proposed, and r²SCAN+rVV10, optB88-vdW and RPBE are single points on those structures. optB88-vdW is close kin to rev-vdW-DF2, so their agreement shows little, and RPBE has no dispersion, so it binds large fragments too weakly. A star marks what is adsorbed. Each fragment is alone in its cell on a clean face, where a film that grows is crowded and rough. Energies are electronic, with no zero-point energy unless they say so. The slab is Ta48N48, with its lowest 56 atoms held, in a cell of 1.12 nm² by 27.5 Å, with a dipole correction. Its k-mesh is 2×2 shifted for structures and 3×3 shifted for energies, which are extrapolated from a Gaussian smearing of 0.2 eV. Each energy had a search for lower electronic states. rev-vdW-DF2's also tested for a magnet, and the other methods have spin only where it found one. Wavenumbers are with the slab held still, so by the reduced mass the stretch of a bond to one of its atoms is too low, by up to about half where that atom is much the lighter. Reactants and products are each at their lowest found, and apart, from runs that aren't among those timed here. Atoms count as bonded within 1.22 times the sum of their covalent radii plus 0.1 Å, and hollows of different stacking aren't told apart.", "search": "The learned potential PET-MAD began 18 scans and 40 guesses with the bonds half made, and refined the lowest, which it also tried at 24 other places. Another learned potential climbed from 32 copies of the lowest tops. DFT tried 3 of the lowest paths, and a lower one may exist. Moves between sites and conformers are taken to be faster than the step. One calculator jumped between all these structures, which is the likely cause of any warning on its trajectory's energy.", "known_errors": ["Against 15 barriers of small molecules on Ru, Rh, Ir and NiAl, derived from measurements (three are those of functionals that match molecular beams, one of them RPBE), the mean absolute error was 0.41 eV (46% of the mean size) in rev-vdW-DF2, 0.50 (55%) in r²SCAN+rVV10, 0.35 (39%) in optB88-vdW and 0.16 (18%) in RPBE. On average rev-vdW-DF2 put the 7 from the gas 0.56 eV (77%) too low, the 5 splittings on the surface 0.29 eV (31%) too low and the 3 recombinations 0.28 eV (22%) too high. In rev-vdW-DF2, 29 differences between them of over 0.2 eV (0.87 on average) were 58% off, and 86% had the right sign. So rev-vdW-DF2 missed our pass mark (0.2 eV and 25%, with differences under 50% off and 85% right in sign). RPBE met it. Trends between faces are barely tested. No measured case had a halogen, a precursor or a large ligand, or was on Mo or a silicide.", "In all 26 whole reactions that were checked against tabulated enthalpies (of metal halides, carbonyls and RuO₄), all four methods put the way from the gaseous precursor to the film too far uphill, by a mean 1.6 to 1.9 eV a molecule (47% to 57% of the mean size). Their spread doesn't show this error, and how it's shared among the steps is unknown.", "A random 162 steps were searched again on PET-MAD alone, about three times as hard and from another seed. In rev-vdW-DF2 its top was over 0.1 eV lower (about 14% of a typical barrier) in 24, and that much higher in 11. Only 10 of the lower ones were converged saddles that lead to the products, and those were at most 0.5 eV lower.", "As a test of the program alone, VASP made r²SCAN+rVV10 single points on the same structures for 1099 steps of smaller fragments without spin. Its barriers differed from our DFT code's by a mean 0.004 eV (0.6% of their mean size), and by at most 0.03."], "outcome": "The top is a saddle that was converged on DFT's forces, with a negative curvature along its mode. DFT relaxations from its two sides gave the structures before and after it. Those could stop at 0.05 eV/Å, so either may be a shelf and no true minimum.", "reaction_energy_eV": {"rev-vdW-DF2": -0.64, "r²SCAN+rVV10": -0.68, "optB88-vdW": -0.67, "RPBE": -0.59, "range": "0.09 eV, 14% of their mean size (0.04 eV without RPBE)", "signs": "agree"}, "in_rev-vdW-DF2": {"apart": {"Ta(NH)I2*": "Ta to 1 N and 4 Ta; I to 1 Ta; N to 2 Ta", "TaNI2*": "Ta to 1 N and 4 Ta; I to 1 Ta; N to 2 Ta", "H*": "H to 2 Ta"}, "along_the_path": {"before": {"eV_against_the_top_on_the_structures_mesh": -1.01, "parting_N4–H5_Å": 1.03, "bonded": "Ta to 1 N and 4 Ta; I to 1 Ta; N to 2 Ta"}, "top": {"eV_against_the_top_on_the_structures_mesh": 0.0, "parting_N4–H5_Å": 1.37, "bonded": "Ta to 1 N and 4 Ta; I to 1 Ta; N to 2 Ta; H to 1 N and 1 Ta"}, "after": {"eV_against_the_top_on_the_structures_mesh": -0.91, "parting_N4–H5_Å": 2.63, "bonded": "Ta to 1 N and 4 Ta; I to 1 Ta; N to 2 Ta; H to 1 N"}}, "at_the_top": {"bonds_to_the_slab_Å": {"Ta1–N(s)": [2.25], "Ta1–Ta(s)": [2.77, 2.99, 3.16, 3.19], "I3–Ta(s)": [2.9], "N4–Ta(s)": [2.17, 2.28], "H5–N(s)": [1.35], "H5–Ta(s)": [2.13]}, "own_bonds_Å": {"Ta1–I2": 2.69, "Ta1–I3": 2.81, "Ta1–N4": 1.95}, "bader_charge_e": -0.55, "bader_charges_e": {"Ta1": 1.41, "I2": -0.47, "I3": -0.47, "N4": -1.48, "H5": 0.45}, "work_function_eV": {"clean": 4.28, "with_it": 4.53}, "d_band_centre_of_the_bonded_atoms_when_clean_eV": 0.9, "largest_move_of_a_slab_atom_Å": 0.22, "wavenumbers_cm-1": "1626i 29 31 41 63 88 112 130 160 191 359 438 675 1056 1381", "structure_Å": "Ta1 0.00 0.00 1.27; I2 2.01 1.00 2.77; I3 -1.13 -2.36 2.29; N4 -1.42 1.28 0.86; H5 -2.77 1.43 0.79; Ta(s) 1.03 0.17 -1.30; Ta(s) -2.38 0.12 -0.85; Ta(s) -0.34 2.63 -0.46; Ta(s) -0.33 -2.39 -0.49; N(s) 1.36 -1.36 0.11; N(s) -3.92 1.20 0.10"}}, "run_times": ["a search for a fragment's poses with the learned potential PET-MAD (101 atoms): 845 s on 16 vCPUs (Intel Xeon).", "a search for a step's saddles with the learned potential PET-MAD (101 atoms): 944 s on 16 vCPUs (AMD EPYC).", "rev-vdW-DF2 search for a saddle and its ends in our DFT code, with the learned potential PET-MAD choosing the steps (101 atoms): 3,310 s on 16 vCPUs (AMD EPYC).", "rev-vdW-DF2 relaxation of a slab in our DFT code (96 atoms): 72 s on 16 vCPUs (AMD EPYC).", "rev-vdW-DF2 single point on a slab in our DFT code, with a search for lower electronic states, 3 runs (96 to 101 atoms): 88 to 862 s each on 16 vCPUs (AMD EPYC, Intel Xeon).", "r²SCAN+rVV10 single point on a slab in our DFT code, with a search for lower electronic states, 2 runs (96 to 101 atoms): 280 to 1,112 s each on 16 vCPUs (AMD EPYC, Intel Xeon).", "optB88-vdW single point on a slab in our DFT code, with a search for lower electronic states, 2 runs (96 to 101 atoms): 127 to 305 s each on 16 vCPUs (Intel Xeon).", "RPBE single point on a slab in our DFT code, with a search for lower electronic states, 2 runs (96 to 101 atoms): 103 to 131 s each on 16 vCPUs (AMD EPYC, Intel Xeon).", "searches for saddles and their ends with a learned potential, and not DFT (101 atoms): 11 s on one shared H100.", "rev-vdW-DF2 force constants of an adsorbate by finite differences in our DFT code (101 atoms): 2,452 s on 16 vCPUs (Intel Xeon)."]}